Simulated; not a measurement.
{"formula": "CuIn5S8", "space_group": "F-43m", "property": "surface energy and band edges", "of": {"face": "(1 1 0)", "termination": "half a plane of In2S4, with CuIn3S4 at 1.90 Å beneath it as cut"}, "method": {"name": "r²SCAN on a slab, with HSE06 for the band edges that are marked so", "program": "dft", "known_error": "In our tests on ten faces, ionisation energies were on average 0.4 eV off in HSE06 and 0.8 in r²SCAN, and up to 1.1 and 1.7 too low (MgO), and seven faces' affinities 0.3 and 0.4 eV off on average, and up to 0.9 and 1.2; the surface energy is untested."}, "notes": ["The cut leaves half of one plane on each side, and a face that ends in a whole plane can have very different values.", "The cut breaks 9.8 In–S (2.66 Å) and 2.5 Cu–S (2.36 Å) bonds per nm², for the two new faces together.", "The slab is bare and stoichiometric. A learned potential (PET-OMat) chose its cut and starting positions, from which r²SCAN relaxed it, with its middle held. A reconstruction may have been missed.", "The remaining notes are on the crystal's structure and ground state.", "r²SCAN puts Cu's and Ag's filled d levels too high, so such a compound's gap is typically 0.6 to 1.1 eV too narrow, and can close."], "caution": "The crystal's structure or ground state is in some doubt; see the notes after the results.", "structure": {"cell": {"a": 10.729}, "sites": [["Cu", "4a", 0, 0, 0], ["In", "4c", 0.25, 0.25, 0.25], ["In", "16e", 0.6313, 0.6313, 0.6313], ["S", "16e", 0.3839, 0.3839, 0.3839], ["S", "16e", 0.8732, 0.8732, 0.8732]], "relaxed_in": "r²SCAN", "starting_structure": "a calculated one from the Materials Project", "slab": {"atoms": 70, "thickness_A": 19.0, "surface_cell": {"a": 7.59, "b": 10.73, "gamma": 90.0}}}, "values": {"surface_energy_J_per_m2": 0.45, "ionisation_energy_eV": 5.77, "electron_affinity_eV": 5.38, "ionisation_energy_hse06_eV": 6.37, "electron_affinity_hse06_eV": 5.28, "gap_at_face_eV": 0.38, "tensile_surface_stress_averaged_over_directions_N_per_m": 0.3, "outer_atoms_move_out_from_slab_middle_A": {"In": -0.39, "S": {"least": -0.01, "greatest": 0.11}}}, "ground_state": {"method": "r²SCAN", "program": "dft", "energy_above_hull_meV_per_atom": 0, "magnetic_order": "none"}, "notes_on_the_results": {"notes": ["The remaining notes are on the crystal's structure and ground state.", "Learned potentials relaxed some other structures of this formula and put them higher, and DFT didn't calculate them, so one may still be lower."]}, "run_times": {"this_property": ["The learned potential PET-OMat, first guess at the structure, which DFT may not use (14 atoms): 8 s on 4 vCPUs (AMD EPYC).", "The learned potential PET-OMat, screening and relaxations of candidate slabs, 3 runs (at most 128 atoms): from 59 s (1 face) to 5.6 min (8 faces) on 16 vCPUs, summing to 7.9 min.", "r²SCAN single point, 15 runs: from 19 s (42 atoms, 16 k-points, cell with vacuum) to 86 s (42 atoms, 64 k-points, cell with vacuum) on 16 vCPUs (AMD EPYC), summing to 11 min.", "r²SCAN single point, 7 runs: from 28 s (14 atoms, 96 k-points) to 2.4 min (14 atoms, 704 k-points) on 4 vCPUs (AMD EPYC), summing to 6.5 min.", "r²SCAN relaxation in a fixed cell, 7 runs (cell with vacuum): from 16 s (28 atoms, 9 k-points, 5 steps) to 1.9 min (84 atoms, 6 k-points, 6 steps) on 16 vCPUs (AMD EPYC), summing to 5.2 min.", "r²SCAN single point with band energies, 2 runs (bands at 14 k-points, cell with vacuum): 1.7 min (70 atoms, 12 k-points) and 2.6 min (84 atoms, 8 k-points) on 16 vCPUs (AMD EPYC).", "r²SCAN single point with band energies (14 atoms, 4×4×4 k-mesh, bands at 1 k-point): 11 s on 4 vCPUs (AMD EPYC).", "HSE06 single point with band energies (14 atoms, 4×4×4 k-mesh, bands at 1 k-point): 53 s on 16 vCPUs (AMD EPYC).", "HSE06 single point, 3 runs (cell with vacuum): from 62 s (28 atoms, 9 k-points) to 5.1 min (56 atoms, 6 k-points) on 16 vCPUs (AMD EPYC), summing to 9.4 min.", "Together these used 11 vCPU-hours.", "These runs were for 5 cuts of its faces together."]}}